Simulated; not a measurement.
{"reaction": "GaMe2(NEt2) → GaHMe2 + EtN=CHMe", "what": "β-Hydride elimination from NEt2 in (diethylamido)dimethylgallium, in the gas", "ligands": {"Me": "methyl", "NEt2": "diethylamido"}, "about": "Each species is calculated as one uncharged molecule in vacuum, in its lowest form found, whatever its form in a real solid, liquid or vapour. Molecules are chosen to fill series, and some have never been made.", "series": ["β-Hydride elimination from NEt2 in MMe2(NEt2), in the gas", "β-Hydride elimination from X in GaMe2X, in the gas", "β-Hydride elimination from NEt2 in Ga(NEt2)Z2, in the gas"], "method": {"program": "The DFT code, in Gaussian basis sets, with all electrons and scalar relativity (X2C).", "structures": "Shapes, conformers and spins were searched with the learned potential OrbMol-v2. The lowest few of each spin were then relaxed in PBE0-D3(BJ), which also gave the harmonic vibrations. That used x2c-TZVPPall on C and H, and the energies' basis on other atoms.", "energies": "Single points on those structures, each with a search for lower electronic states, in x2c-TZVPPall (quadruple zeta from K on) with added diffuse functions, and with no counterpoise correction. Open shells are unrestricted, and so is a singlet where that lowers it. Each species has the spin that is lowest in ωB97M-V, which is the main method. ωB97M(2) is a double hybrid.", "CCSD(T)": "On restricted Hartree–Fock orbitals, in x2c-TZVPPall, plus MP2's change on going to x2c-QZVPPall with added diffuse functions. Hf to Hg instead have cc-pwCVTZ-PP and cc-pwCVQZ-PP, with core potentials. The valence is correlated, with any shells just under it, and the rest is frozen. It isn't extrapolated to a complete basis.", "thermal_terms": "An ideal gas at 1 bar, of rigid rotors with PBE0-D3(BJ)'s unscaled harmonic vibrations. The entropy of modes under about 100 cm⁻¹ is damped by Grimme's formula. Only one conformer counts, so entropies and free energies of floppy molecules are rough. All the methods share these terms, and the spin–orbit shift.", "charges_and_bond_orders": "Intrinsic charges and spin populations come from the DFT code's own form of intrinsic atomic orbitals, and bond orders are Wiberg–Mayer indices in similar orbitals.", "spin_orbit_coupling": "Only degenerate radicals' first-order lowering is counted, from their PBE0 orbitals, or for a free atom from the DFT code's built-in PBE atom."}, "check_against_measurements": "This kind of step is unchecked, as the check had no such case. On 16 measured enthalpies of reductive elimination (of H2, CH4, SiH4 or a halogen, mostly from groups 13 and 14), ωB97M-V is off by a mean of 11 kJ/mol (3.7%), and passes the marks that were set beforehand.", "check_of_the_search": "Of 139 random reactions that were searched again, with 2.5 times the effort and other random starts, 0 of 263 species and 2 of 32 saddles came out over 4 kJ/mol lower. The largest fall in a barrier was 41 kJ/mol (13%). The reaction enthalpies moved by a mean of 0.1 kJ/mol (0.04%). That leaves out 1 whose repeat hadn't ended.", "products_less_reactants": {"enthalpy_at_298_K_kJ_per_mol": {"ωB97M-V": 119.8, "PBE0-D3(BJ)": 127.4, "r²SCAN-D4": 122.0, "ωB97M(2)": 125.0, "CCSD(T)": 127.2}, "agreement": "The 5 values agree on its sign. They span 8 kJ/mol, or 6% of ωB97M-V's.", "its_parts_kJ_per_mol": {"ωB97M-V electronic energy": 139.4, "spin–orbit shift": 0.0, "PBE0-D3(BJ) zero-point energy": -20.8, "heating to 298 K": 1.2}, "PBE0-D3(BJ)_entropy_at_298_K_J_per_mol_K": 182, "ωB97M-V_Gibbs_energy_at_1_bar_kJ_per_mol": {"298 K": 65, "500 K": 26, "700 K": -13}, "D3(BJ)_dispersion's_part_of_PBE0's_value_kJ_per_mol": 16.4}, "barrier": {"path": "One step, in the reactant's spin, in which a hydrogen moves from the ligand's β carbon to the centre, through a four-membered ring. No other mechanism was searched, and one may be faster.", "search": "It's the lowest found in 24 tries with the learned potential OrbMol-v2, refined in PBE0-D3(BJ). Only the potential's own saddle, which lies close by, was followed downhill to both sides.", "check_against_measurements": "This reaction counts as unchecked, as the check had too few cases like it. A check on 9 measured activation energies (of β-hydride elimination from alkyls of B, Al and Ga, and of the decay of SiH4, Si2H6 and GeH4) missed its marks, as only 5 gave a saddle in PBE0. With ωB97M-V added for such saddles, 9 of the same cases give one, and ωB97M-V is off by a mean of 10 kJ/mol (6.3%), and most on Si2H6, whose saddle lies under its products. Its changes between like molecules are 83% off, and too few are clear for a verdict.", "from_the_separate_reactants_to_the_saddle_without_tunnelling": {"enthalpy_at_298_K_kJ_per_mol": {"ωB97M-V": 147.6, "PBE0-D3(BJ)": 142.5, "r²SCAN-D4": 129.9, "ωB97M(2)": 150.2, "CCSD(T)": 149.7}, "agreement": "The 5 values agree on its sign. They span 20 kJ/mol, or 14% of ωB97M-V's.", "its_parts_kJ_per_mol": {"ωB97M-V electronic energy": 163.0, "spin–orbit shift": 0.0, "PBE0-D3(BJ) zero-point energy": -13.3, "heating to 298 K": -2.0}, "PBE0-D3(BJ)_entropy_at_298_K_J_per_mol_K": -11, "ωB97M-V_Gibbs_energy_at_1_bar_kJ_per_mol": {"298 K": 151, "500 K": 151, "700 K": 151}, "D3(BJ)_dispersion's_part_of_PBE0's_value_kJ_per_mol": -2.0}, "saddle_in_PBE0-D3(BJ)": {"imaginary_wavenumber_cm⁻¹": 664, "breaking": [{"bond": "C–H", "length_Å": 1.681, "order": 0.29}, {"bond": "Ga–N", "length_Å": 2.066, "order": 0.49}], "forming": [{"bond": "Ga–H", "length_Å": 1.722, "order": 0.51}], "moving_hydrogen's_intrinsic_charge_e": -0.14, "centre's_intrinsic_charge_e": 0.78, "atoms_Å": "Ga 0.000 0.000 0.000; C -1.868 -0.283 -0.519; H -1.971 -1.065 -1.270; H -2.296 0.641 -0.913; H -2.445 -0.577 0.358; C 0.803 1.346 1.168; H 0.395 1.291 2.178; H 1.885 1.217 1.228; H 0.605 2.344 0.773; C -0.062 0.567 -3.581; C 0.527 -0.644 -2.891; N 1.198 -0.245 -1.666; C 1.748 -1.208 -0.921; C 1.991 -2.610 -1.386; H -0.815 1.043 -2.950; H 0.716 1.303 -3.787; H -0.536 0.287 -4.523; H -0.266 -1.385 -2.711; H 1.249 -1.127 -3.560; H 0.669 -1.554 0.321; H 2.455 -0.850 -0.175; H 2.789 -2.587 -2.135; H 2.312 -3.240 -0.559; H 1.109 -3.050 -1.848"}}, "rates": {"method": "Transition-state theory for this one path, with no tunnelling or recrossing. It's capped where the step or its reverse would outrun the collisions of hard spheres 5 Å across. It's the forward rate alone, in the high-pressure limit, so a small molecule at a reactor's pressure can be far slower, and a surface far faster. The rates aren't checked against measurements, and an error of 10 kJ/mol changes one 8-fold at 300 °C. The methods share their entropies, whose error can be tenfold too, and isn't in the spread.", "200 °C": {"log10_of_the_rate_per_s": {"ωB97M-V": -3.7, "PBE0-D3(BJ)": -3.1, "r²SCAN-D4": -1.7, "ωB97M(2)": -4.0, "CCSD(T)": -3.9}, "spread_across_methods_in_powers_of_ten": 2.2, "in_ωB97M-V": {"set_by": "the saddle", "ΔH_kJ_per_mol": 147, "log10_of_the_prefactor_of_exp(−ΔH/RT)_per_s": 12.6}}, "300 °C": {"log10_of_the_rate_per_s": {"ωB97M-V": -0.7, "PBE0-D3(BJ)": -0.2, "r²SCAN-D4": 0.9, "ωB97M(2)": -0.9, "CCSD(T)": -0.9}, "spread_across_methods_in_powers_of_ten": 1.8, "in_ωB97M-V": {"set_by": "the saddle", "ΔH_kJ_per_mol": 147, "log10_of_the_prefactor_of_exp(−ΔH/RT)_per_s": 12.7}}, "400 °C": {"log10_of_the_rate_per_s": {"ωB97M-V": 1.4, "PBE0-D3(BJ)": 1.8, "r²SCAN-D4": 2.8, "ωB97M(2)": 1.2, "CCSD(T)": 1.3}, "spread_across_methods_in_powers_of_ten": 1.6, "in_ωB97M-V": {"set_by": "the saddle", "ΔH_kJ_per_mol": 147, "log10_of_the_prefactor_of_exp(−ΔH/RT)_per_s": 12.8}}}, "species": [{"species": "GaMe2(NEt2)", "name": "(diethylamido)dimethylgallium", "formula": "C6H16GaN", "spin": "singlet", "starts_relaxed": {"by the learned potential": 32, "by DFT, until clearly higher": 3}, "in_PBE0-D3(BJ)": {"bonds_to_the_centre": [{"ligand": "Me", "count": 2, "distances_Å": {"Ga–C": 1.956}, "bond_order": 0.89, "relaxed_force_constant_N_per_m": 234, "ligand's_intrinsic_charge_e": -0.3}, {"ligand": "NEt2", "count": 1, "distances_Å": {"Ga–N": 1.825}, "bond_order": 1.01, "relaxed_force_constant_N_per_m": 347, "ligand's_intrinsic_charge_e": -0.29}], "angles_degrees": {"C–Ga–C": [128], "C–Ga–N": [116]}, "centre's_charge_e": {"intrinsic": 0.88, "Bader": 1.39}, "dipole_moment_D": 0.01, "highest_filled_level_eV": -5.97, "orbital_gap_eV": 5.64, "zero_point_energy_kJ_per_mol": 552.2, "entropy_at_298_K_J_per_mol_K": 470, "strongest_harmonic_infrared_bands_[cm⁻¹,km/mol]": [[598, 78], [1228, 126], [3001, 103], [3043, 76], [3120, 145]], "atoms_Å": "Ga 0.000 0.000 0.000; C -1.024 -1.138 1.218; H -1.736 -1.755 0.666; H -1.576 -0.547 1.950; H -0.357 -1.813 1.759; C 0.219 1.943 0.072; H -0.211 2.360 0.983; H 1.275 2.218 0.032; H -0.274 2.414 -0.782; C 3.170 -0.280 -2.067; C 1.675 -0.153 -2.328; N 0.853 -0.855 -1.367; C 0.755 -2.284 -1.571; C -0.215 -2.683 -2.675; H 3.423 0.147 -1.094; H 3.489 -1.324 -2.067; H 3.747 0.244 -2.833; H 1.404 0.906 -2.317; H 1.456 -0.505 -3.345; H 0.437 -2.754 -0.636; H 1.745 -2.706 -1.792; H 0.062 -2.236 -3.632; H -0.233 -3.768 -2.808; H -1.226 -2.349 -2.431"}}, {"species": "GaHMe2", "name": "hydridodimethylgallium", "formula": "C2H7Ga", "spin": "singlet", "starts_relaxed": {"by the learned potential": 16, "by DFT, until clearly higher": 1}, "in_PBE0-D3(BJ)": {"bonds_to_the_centre": [{"ligand": "H", "count": 1, "distances_Å": {"Ga–H": 1.565}, "bond_order": 0.92, "relaxed_force_constant_N_per_m": 216, "ligand's_intrinsic_charge_e": -0.18}, {"ligand": "Me", "count": 2, "distances_Å": {"Ga–C": 1.959}, "bond_order": 0.9, "relaxed_force_constant_N_per_m": 232, "ligand's_intrinsic_charge_e": -0.31}], "angles_degrees": {"C–Ga–C": [121], "C–Ga–H": [119, 121]}, "centre's_charge_e": {"intrinsic": 0.8, "Bader": 1.27}, "dipole_moment_D": 0.6, "highest_filled_level_eV": -7.66, "orbital_gap_eV": 6.71, "zero_point_energy_kJ_per_mol": 203.4, "entropy_at_298_K_J_per_mol_K": 322, "strongest_harmonic_infrared_bands_[cm⁻¹,km/mol]": [[562, 59], [742, 66], [774, 87], [785, 68], [1936, 252]], "atoms_Å": "Ga 0.000 0.000 0.000; H -0.728 -0.701 -1.194; C -0.980 1.199 1.199; H -0.917 0.829 2.226; H -0.518 2.190 1.194; H -2.031 1.305 0.932; C 1.911 -0.339 0.271; H 2.302 0.150 1.163; H 2.475 0.019 -0.595; H 2.100 -1.412 0.346"}}, {"species": "EtN=CHMe", "name": "N-ethylethanimine", "formula": "C4H9N", "smiles": "CC=NCC", "spin": "singlet"}], "run_times": ["search over shapes, conformers and spins, with the learned potential OrbMol-v2, 3 runs (10 to 24 atoms): 19 to 113 s each on 4 vCPUs (AMD EPYC, Intel Xeon).", "PBE0-D3(BJ) relaxations and vibrations, in the DFT code (24 atoms): 405 s on 8 vCPUs (AMD EPYC).", "single points in four functionals, with PBE0's charges and bond orders, in the DFT code, 2 runs (24 atoms): 152 to 157 s each on 8 vCPUs (AMD EPYC).", "PBE0-D3(BJ) relaxations and vibrations, in the DFT code, 2 runs (10 to 14 atoms): 23 to 68 s each on 4 vCPUs (AMD EPYC).", "single points in four functionals, with PBE0's charges and bond orders, in the DFT code, 2 runs (10 to 14 atoms): 46 to 47 s each on 4 vCPUs (AMD EPYC).", "CCSD(T) in a triple-zeta basis, and MP2 in a quadruple-zeta one, in the DFT code, 2 runs (24 atoms): 431 to 585 s each on 32 vCPUs (AMD EPYC).", "CCSD(T) in a triple-zeta basis, and MP2 in a quadruple-zeta one, in the DFT code (10 atoms): 27 s on 8 vCPUs (AMD EPYC).", "CCSD(T) in a triple-zeta basis, and MP2 in a quadruple-zeta one, in the DFT code (14 atoms): 19 s on 16 vCPUs (AMD EPYC).", "search for the saddle point, with the learned potential OrbMol-v2 (24 atoms): 647 s on 4 vCPUs (AMD EPYC).", "PBE0-D3(BJ) saddle search and vibrations, in the DFT code (24 atoms): 179 s on 8 vCPUs (AMD EPYC)."]}